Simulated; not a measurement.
{"formula": "ZrTa3C4", "space_group": "Pm-3m", "property": "electron–phonon coupling and superconductivity", "method": {"name": "Harmonic phonons and their coupling to the electrons by linear response in PBEsol, with spin–orbit coupling, and then the isotropic Eliashberg equations, with an assumed μ* of 0.13, the conventional value (arXiv:cond-mat/9604124), which we take at the phonons' root mean square energy", "program": "dft", "known_error": "In our tests on 11 heavy superconductors it gave 0.4 to 3.4 times the measured transition temperatures, and typically 0.8 times."}, "notes": ["The mesh of phonons stands for a supercell 13 Å wide. The electrons' smearing of 0.4 eV, with which the phonons were calculated, can hide a weak charge-density wave. For the sums over the Fermi surface, the phonons and their coupling were interpolated onto a much denser mesh.", "Our own script gets the gap at 0 K, which is Δ and not 2Δ, from the isotropic transition by Mitrović's fit, the coherence length from that gap, and the penetration depth from λ and the plasma energy, as means over directions for a crystal without defects.", "It's in PBEsol since we don't run r²SCAN's linear response with spin–orbit coupling."], "caution": "Some of these results are doubtful; see the notes after them.", "structure": {"cell": {"a": 4.517}, "sites": [["Zr", "1a", 0, 0, 0], ["Ta", "3c", 0, 0.5, 0.5], ["C", "1b", 0.5, 0.5, 0.5], ["C", "3d", 0.5, 0, 0]], "relaxed_in": "r²SCAN", "starting_structure": "a calculated one from the Alexandria database"}, "values": {"electron_phonon_coupling_lambda": 0.67, "lambda_by_the_element_that_moves": {"Zr": 0.06, "Ta": 0.42, "C": 0.19}, "three_lowest_branches_share_of_lambda_percent": 31, "most_strongly_coupled_share_of_the_zone_that_gives_half_of_lambda_percent": 37, "superconducting_temperature_K": 5.7, "superconducting_temperature_at_other_mu_star_K": {"0.10": 7.9, "0.16": 3.9}, "superconducting_temperature_anisotropic_K": 5.9, "superconducting_temperature_by_mcmillans_formula_K": 6.8, "superconducting_temperature_by_allen_and_dynes_formula_K": 7.1, "superconducting_gap_meV": 0.87, "gap_spread_percent": 36, "london_penetration_depth_nm": 36, "coherence_length_nm": 120, "sommerfeld_coefficient_with_phonon_enhancement_mJ_per_K2_per_mol_of_formula_units": 9.4, "states_of_both_spins_at_fermi_level_per_eV_per_atom": 0.3, "plasma_energy_eV": 7.1, "root_mean_square_fermi_speed_1e6_m_per_s": 0.85, "coupling_weighted_logarithmic_mean_phonon_energy_meV": 25, "coupling_weighted_root_mean_square_phonon_energy_meV": 42, "lambda_times_mean_square_phonon_energy_meV2": 1200, "phonon_energy_below_which_half_of_lambda_lies_meV": 18, "highest_phonon_energy_meV": 91}, "ground_state": {"method": "r²SCAN", "program": "dft", "energy_above_hull_meV_per_atom": 25, "magnetic_order": "none"}, "notes_on_the_results": {"notes": ["The values aren't for the structure given, but for the one to which it relaxes again in PBEsol without spin–orbit coupling, where its volume is 1.8% smaller.", "The anisotropic transition temperature is from equations that let the gap vary over the Fermi surface, and follow the density of states away from the Fermi level. At a quarter of that temperature, the middle 90% of the states at the Fermi level have gaps of 0.70 to 1.02 meV, a spread of 36% of their mean.", "With an eighth of the points on the mesh for the Fermi surface, λ comes out 2% lower, and the transition 0.4 K lower. The full mesh's density of states is within 3% of the converged one. The phonons' own mesh wasn't refined. The phonons were calculated directly at none of the wavevectors that would double the primitive cell, so an instability there could be missed."]}, "run_times": {"this_property": ["PBEsol single point, 2 runs (8 atoms): 4 s (5×5×5 k-mesh) and 9 s (11×11×11 k-mesh) on 4 vCPUs (Intel Xeon).", "PBEsol relaxation (8 atoms, 500 k-points, 5 steps): 7 s on 4 vCPUs (Intel Xeon).", "PBEsol+SOC DFPT electron–phonon coupling with its ground state, Boltzmann resistivity and Eliashberg equations (8 atoms, 6×6×6 k-mesh, 3×3×3 q-mesh, 18×18×18 fine k- and q-mesh): 11 min on 60 vCPUs (Intel Xeon).", "Together these used 11 vCPU-hours."]}}